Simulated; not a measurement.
{"formula": "TlCaMoCl6", "space_group": "P-31c", "property": "magnetic ground state among collinear orders", "method": {"name": "r²SCAN+U+rVV10 (U = 2.7 eV on Mo)", "program": "dft", "known_error": "On oxides and halides with a U in our tests, it told rightly whether a magnet has a net moment or is an antiferromagnet in 158 of 184, missed measured ordered moments by 0.3 μB on average, and gave an order to 10 of 11 that really have none. Its competing phases and elements may have used any of our builds. Put on one zero, their energies agreed within 0.13 meV per atom in nine of ten, but about one magnetic run in fifty ended in another state."}, "notes": ["The moments are spins alone, and a site's is that within a sphere whose radius is about 0.4 of its atom's shortest bond. That holds only a third to three quarters of a 4d or 5d ion's spin.", "The values with spin–orbit coupling rest on a further run, with no atom moved and the spins started along c. All the others leave it out."], "caution": "Some of these results are doubtful; see the notes after them.", "values": {"magnetic_order": "antiferromagnetic", "kind_of_order_is_decided_in_this_method": true, "net_moment_μB_per_formula_unit": 0.0, "site_moments_μB": {"Mo": [2.16, -2.16]}, "with_spin_orbit": {"sizes_of_spin_moments_μB": {"Mo": 2.16}}, "without_it_on_the_same_k_points": {"sizes_of_spin_moments_μB": {"Mo": 2.16}}, "list_of_orders": [{"order": "spins opposed in 2/3 of the Mo–Mo pairs at 6.80 Å and 1/3 at 7.75 Å", "energy_meV_per_magnetic_atom": -0.6}, {"order": "the ground state's order (spins opposed in none of the Mo–Mo pairs at 6.80 Å and all at 7.75 Å)", "energy_meV_per_magnetic_atom": -0.5}, {"order": "spins opposed in 2/3 of the Mo–Mo pairs at 6.80 Å and half at 7.75 Å", "energy_meV_per_magnetic_atom": -0.5}, {"order": "spins opposed in 2/3 of the Mo–Mo pairs at 6.80 Å and 2/3 at 7.75 Å", "energy_meV_per_magnetic_atom": -0.4}, {"order": "parallel spins", "energy_meV_per_magnetic_atom": 0}]}, "structure": {"cell": {"a": 6.798, "c": 13.36}, "sites": [["Tl", "2b", 0, 0, 0], ["Ca", "2c", "1/3", "2/3", 0.25], ["Mo", "2d", "2/3", "1/3", 0.25], ["Cl", "12i", 0.0276, 0.3818, 0.6415]], "relaxed_in": "r²SCAN+U+rVV10 (U = 2.7 eV on Mo)", "starting_structure": "a calculated one from the Alexandria database"}, "ground_state": {"method": "r²SCAN+U+rVV10", "program": "dft", "energy_above_hull_meV_per_atom": 28}, "notes_on_the_results": {"notes": ["By their coarse meshes of k-points, the list's energies can be several meV off.", "The lowest orders that were compared lie within 1 meV per magnetic atom of each other, so in this method the crystal would order only below about 10 K, if at all, unless other pairs of spins couple more strongly.", "Spins are parallel out to 6.80 Å, and opposed in all of the Mo–Mo pairs at 7.75 Å and in all at 10.31 Å. The spins form alternating (001) layers, 6.7 Å apart. With its spins parallel, the net moment is 3.00 μB per formula unit, which counts the spin outside the spheres too.", "This is the lowest state found from seven collinear starts. The list's distances and energies, per Mo, are from rougher runs with fewer k-points, on the structure relaxed from parallel spins. With the full k-points, and relaxed only where that promised a gain, this state lies 0.5 meV per Mo below parallel spins. Relaxing this order promised next to no gain, so its structure is the one to which the parallel start relaxed. The list leaves out further states, from −0.3 up.", "The gap in r²SCAN+U+rVV10 may be too narrow, but a U on Mo or W can also open a gap in a crystal that is really a metal."]}}